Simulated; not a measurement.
{"material": "RuB₂ on AlGaN₂(10-10)", "family": "contacts to nitride semiconductors", "design": {"semiconductor": "AlGaN2", "face": "(10-10)", "contact": "RuB2"}, "name": "RuB₂ on AlGaN₂(10-10)", "semiconductor": "AlGaN2", "semiconductor_face": "(10-10)", "contact": "RuB2", "contact_structure": "relaxed from COD 1510818", "contact_space_group": "Pmmn", "spin": "none, so any magnetic order is left out", "terminating_element": null, "segregated_element": null, "method": "Periodic cells of alternating semiconductor and contact, each with two interfaces and its own orientation of the contact, which takes the strain. The learned potential PET-MAD chose each cell's endings and arrangement. Our DFT code then relaxed all but the semiconductor's middle in r²SCAN (PAW, 480 eV). A barrier joins r²SCAN's Fermi level to the bulk's HSE06 band edges through the electrostatic potential in that middle, with spin–orbit coupling in the valence edge. It is the named face's, and the interface energy is the mean of that face's and the opposite one's. The interface energy is against the bulk semiconductor and the strained contact, whose strain energy is the learned potential's, at the chemical potentials given, which are in the middle of any range that is left free, and against the pure element for any added atoms. That with no reservoir has each cell at the potentials that favour it least, of those that the two crystals allow with the difference between the two mixed elements held as given. A relaxation has settled once its forces are under 0.12 eV/Å and the next step promises under 0.03 eV, or once they are under 0.35 eV/Å and two steps have gained under 0.03 eV.", "check_against_measurements": {"summary": "This method failed its comparison with measurements on such contacts. Against published electron barriers of 13 contacts on GaN and AlN, it was 1.16 eV off (root mean square), though studies of n-type and p-type layers differ by more than that among themselves. Within one study, the difference between two contacts was 1.00 eV off, which is worse than the 0.42 eV of predicting none. AlGaN₂, BN, most compounds and interface energies are unchecked. That comparison came before the search was made to favour stoichiometric faces, and a rerun of most of its cases was still worse than predicting none. The calculated gaps of GaN and AlN are 3.15 and 5.61 eV, against a measured 3.43 (Liu et al., MRS Proceedings) and 6.02 (Physical Review B 82, 075208, 2010). So these values are this method's, and aren't known to be a real contact's.", "properties": {}}, "notes": ["this face is nonpolar, but the ordered crystal's two sides differ, so the barrier is one side's, and is rough, as the potential's slope in the semiconductor's middle is followed in a straight line to the face", "every interface is clean and at 0 K; the search lets the outer 3 to 4 Å of each crystal mix, which for a reactive metal can take up most or all of the contact, as that may be only 11 Å thick", "the search is short and can miss the lowest arrangement, and the barriers have no image lowering or band bending", "the k-mesh is shifted to leave out the zone's centre, so states at a band's very edge aren't sampled; a negative barrier means that the Fermi level lies in the band, and its size is rough", "VASP supplied the band edges' small steps from the k-mesh to the true extrema, and the spin–orbit shift", "the two mixed elements' chemical potentials differ as the energies of formation of AlN and GaN do, or as nearly as the contact allows", "in choosing the cells, any more or less N than a stoichiometric face has was priced at whichever end of the semiconductor's range of chemical potentials favours it least", "AlGaN₂ is an ordered crystal, which stands for the alloy with equal parts"], "electron_barrier_eV": 1.37, "hole_barrier_eV": 2.81, "hse06_band_gap_eV": 4.18, "interface_energy_J_per_m2": 1.66, "interface_energy_with_no_reservoir_J_per_m2": 1.7, "values_are": "means over the cells", "cells_without_a_result": 0, "barrier_standard_error_eV": 0.19, "barrier_standard_error_is": "from the 0.27 eV by which such a contact's cells usually scatter", "chemical_potentials_against_the_elements_eV": {"Al": -2.6, "Ga": -0.65, "N": -0.65, "Ru": -0.47, "B": -0.23}, "cells": [{"contact_face": "(101)", "contact_strains_percent": [2.9, 1.6], "area_angstrom2": 48.1, "formula": "Al27B48Ga30N57Ru24", "electron_barrier_eV": 1.26, "hole_barrier_eV": 2.92, "interface_energy_J_per_m2": 1.71, "rough_electron_barrier_at_the_opposite_face_eV": 0.77, "k_mesh": [6, 4, 1], "largest_force_eV_per_angstrom": 0.076, "relaxation_settled": true, "thickest_mixed_layer_angstrom": 0.0, "contact_atoms": 72, "contact_atoms_over_3.6_angstrom_from_the_semiconductors": 42, "structure_from_the_learned_potential": {"lattice_angstrom": [[0.0, 5.098, 0.0], [-9.436, 0.0, 0.0], [-3.496, -2.288, 40.002]], "species": ["Ru", "Ru", "B", "B", "B", "B", "B", "B", "B", "B", "Ru", "Ru", "Ru", "Ru", "B", "B", "B", "B", "Ga", "Ga", "Ga", "N", "N", "N", "N", "N", "Al", "Al", "N", "Al", "N", "Ga", "Ga", "Ga", "N", "N", "Al", "N", "N", "N", "Al", "Al", "N", "N", "N", "Ga", "Ga", "Ga", "Al", "N", "Al", "N", "Al", "N", "Ga", "N", "Ga", "N", "Ga", "N", "Al", "N", "Al", "N", "Al", "N", "Ga", "N", "Ga", "N", "Ga", "N", "Al", "N", "Al", "N", "Al", "N", "Ga", "N", "Ga", "N", "Ga", "N", "Al", "N", "Al", "N", "Al", "N", "Ga", "N", "Ga", "N", "Ga", "N", "Al", "N", "Al", "N", "Al", "N", "Ga", "N", "Ga", "N", "Ga", "N", "Al", "Al", "Al", "N", "N", "N", "Ga", "N", "Ga", "N", "N", "Ga", "Al", "N", "Al", "N", "Al", "N", "Ga", "N", "N", "N", "Ga", "Ga", "B", "B", "B", "B", "Ru", "Ru", "Ru", "Ru", "B", "B", "B", "B", "B", "B", "B", "B", "Ru", "Ru", "Ru", "Ru", "B", "B", "B", "B", "B", "B", "B", "B", "Ru", "Ru", "Ru", "Ru", "B", "B", "B", "B", "B", "B", "B", "B", "Ru", "Ru", "Ru", "Ru", "B", "B", "B", "B", "B", "B", "B", "B", "Ru", "Ru"], "cartesian_positions_angstrom": [[-0.787, 2.532, -16.987], [-5.501, 2.529, -16.988], [-8.78, 4.048, -16.394], [-6.948, 4.047, -16.393], [-4.064, 4.061, -16.351], [-2.226, 4.062, -16.35], [-9.279, 0.761, -15.87], [-6.446, 0.759, -15.868], [-4.549, 0.785, -15.757], [-1.742, 0.786, -15.755], [-3.147, 2.324, -15.282], [-7.865, 2.307, -15.256], [-0.758, 4.225, -14.83], [-5.534, 4.224, -14.832], [-8.709, 0.564, -14.073], [-7.016, 0.564, -14.075], [-4.355, 0.756, -13.828], [-1.936, 0.754, -13.827], [-3.142, 3.414, -13.222], [-9.382, 2.65, -13.222], [-6.352, 2.655, -13.222], [-0.528, 0.578, -13.158], [-5.762, 0.579, -13.16], [-3.145, 0.371, -13.046], [-9.429, 3.177, -11.385], [-6.299, 3.178, -11.385], [-0.068, 5.071, -11.348], [-6.221, 5.072, -11.348], [-3.146, 3.245, -11.318], [-3.144, 5.138, -11.184], [-7.863, 0.553, -10.557], [-7.864, 2.515, -10.449], [-4.717, 2.537, -10.439], [-1.575, 2.536, -10.438], [-4.729, 0.586, -10.384], [-1.56, 0.586, -10.384], [-7.863, 5.094, -8.651], [-7.864, 3.2, -8.662], [-1.569, 3.206, -8.637], [-4.722, 3.206, -8.637], [-1.565, 5.097, -8.572], [-4.724, 5.097, -8.572], [-9.417, 0.577, -7.728], [-6.31, 0.577, -7.728], [-3.145, 0.58, -7.704], [-9.432, 2.541, -7.715], [-6.296, 2.541, -7.715], [-3.146, 2.544, -7.709], [-6.296, 0.008, -5.891], [-6.292, 3.211, -5.915], [-3.145, 0.007, -5.88], [-3.146, 3.213, -5.909], [-9.43, 0.008, -5.891], [-9.435, 3.212, -5.915], [-7.864, 2.55, -4.994], [-7.864, 0.584, -4.994], [-4.718, 2.55, -4.994], [-4.718, 0.584, -4.994], [-1.573, 2.55, -4.994], [-1.573, 0.584, -4.994], [-4.718, 0.012, -3.178], [-4.718, 3.217, -3.178], [-1.573, 0.012, -3.178], [-1.573, 3.217, -3.178], [-7.864, 0.012, -3.178], [-7.864, 3.217, -3.178], [-6.291, 2.55, -2.27], [-6.291, 0.584, -2.27], [-3.145, 2.55, -2.27], [-3.145, 0.584, -2.27], [-9.436, 2.55, -2.27], [-9.436, 0.584, -2.27], [-3.145, 0.012, -0.454], [-3.145, 3.217, -0.454], [-9.436, 0.012, -0.454], [-9.436, 3.217, -0.454], [-6.291, 0.012, -0.454], [-6.291, 3.217, -0.454], [-4.718, 2.55, 0.454], [-4.718, 0.584, 0.454], [-1.573, 2.55, 0.454], [-1.573, 0.584, 0.454], [-7.864, 2.55, 0.454], [-7.864, 0.584, 0.454], [-1.573, 0.012, 2.27], [-1.573, 3.217, 2.27], [-7.864, 0.012, 2.27], [-7.864, 3.217, 2.27], [-4.718, 0.012, 2.27], [-4.718, 3.217, 2.27], [-3.145, 2.55, 3.178], [-3.145, 0.584, 3.178], [-9.436, 2.55, 3.178], [-9.436, 0.584, 3.178], [-6.291, 2.55, 3.178], [-6.291, 0.584, 3.178], [-9.436, 0.012, 4.994], [-9.436, 3.217, 4.994], [-6.291, 0.012, 4.994], [-6.291, 3.217, 4.994], [-3.145, 0.012, 4.994], [-3.145, 3.217, 4.994], [-1.577, 2.551, 5.882], [-1.577, 0.588, 5.911], [-7.857, 2.553, 5.884], [-7.861, 0.59, 5.904], [-4.72, 2.554, 5.899], [-4.716, 0.586, 5.924], [-7.85, 5.105, 7.693], [-1.585, 5.102, 7.705], [-4.714, 5.102, 7.724], [-1.589, 3.212, 7.712], [-7.844, 3.217, 7.715], [-4.728, 3.21, 7.738], [-9.43, 2.549, 8.551], [-9.434, 0.593, 8.598], [-3.157, 2.544, 8.622], [-6.292, 0.584, 8.65], [-3.142, 0.575, 8.68], [-6.292, 2.553, 8.66], [-9.418, 5.111, 10.354], [-9.428, 3.225, 10.353], [-6.29, 5.078, 10.409], [-3.161, 3.193, 10.449], [-3.143, 5.077, 10.471], [-6.296, 3.203, 10.502], [-1.535, 2.684, 11.316], [-7.876, 0.558, 11.358], [-1.512, 0.565, 11.396], [-4.735, 0.544, 11.414], [-7.931, 2.716, 11.494], [-4.706, 2.652, 11.562], [-1.141, 4.851, 12.62], [-8.032, 5.021, 12.65], [-4.902, 5.026, 12.704], [-2.119, 3.706, 13.368], [-6.581, 1.448, 13.425], [-1.936, 1.594, 13.488], [-9.002, 3.54, 13.742], [-4.243, 3.433, 13.892], [-5.65, 4.969, 14.407], [-7.556, 4.986, 14.401], [-0.986, 5.029, 14.418], [-2.919, 5.02, 14.479], [-8.065, 1.713, 14.916], [-0.438, 1.702, 14.944], [-5.211, 1.697, 14.976], [-3.389, 1.647, 14.994], [-1.923, 3.214, 15.615], [-6.644, 3.253, 15.608], [-8.989, 0.116, 16.13], [-4.296, 0.116, 16.202], [-7.572, 1.654, 16.747], [-2.85, 1.64, 16.796], [-0.985, 1.642, 16.773], [-5.721, 1.657, 16.773], [-8.074, 3.438, 17.252], [-3.364, 3.43, 17.285], [-0.478, 3.436, 17.268], [-5.216, 3.433, 17.271], [-6.65, 4.974, 17.885], [-1.919, 4.961, 17.882], [-8.994, 1.845, 18.429], [-4.29, 1.859, 18.452], [-7.57, 3.392, 19.057], [-2.847, 3.392, 19.067], [-0.994, 3.39, 19.059], [-5.723, 3.398, 19.066], [-8.072, 5.171, 19.554], [-3.36, 5.168, 19.548], [-0.486, 5.166, 19.547], [-5.212, 5.174, 19.556], [-6.643, 1.613, 20.175], [-1.922, 1.609, 20.162], [-8.996, 3.591, 20.722], [-4.289, 3.598, 20.728], [-7.566, 5.128, 21.358], [-2.85, 5.131, 21.338], [-0.996, 5.131, 21.338], [-5.719, 5.132, 21.361], [-8.067, 1.82, 21.845], [-3.359, 1.812, 21.824], [-0.486, 1.809, 21.826], [-5.214, 1.821, 21.846], [-6.641, 3.337, 22.466], [-1.923, 3.35, 22.445]]}, "structure_relaxed_in_r2scan": {"lattice_angstrom": [[0.0, 5.098, 0.0], [-9.436, 0.0, 0.0], [-3.524, -2.203, 40.031]], "species": ["Ru", "Ru", "B", "B", "B", "B", "B", "B", "B", "B", "Ru", "Ru", "Ru", "Ru", "B", "B", "B", "B", "Ga", "Ga", "Ga", "N", "N", "N", "N", "N", "Al", "Al", "N", "Al", "N", "Ga", "Ga", "Ga", "N", "N", "Al", "N", "N", "N", "Al", "Al", "N", "N", "N", "Ga", "Ga", "Ga", "Al", "N", "Al", "N", "Al", "N", "Ga", "N", "Ga", "N", "Ga", "N", "Al", "N", "Al", "N", "Al", "N", "Ga", "N", "Ga", "N", "Ga", "N", "Al", "N", "Al", "N", "Al", "N", "Ga", "N", "Ga", "N", "Ga", "N", "Al", "N", "Al", "N", "Al", "N", "Ga", "N", "Ga", "N", "Ga", "N", "Al", "N", "Al", "N", "Al", "N", "Ga", "N", "Ga", "N", "Ga", "N", "Al", "Al", "Al", "N", "N", "N", "Ga", "N", "Ga", "N", "N", "Ga", "Al", "N", "Al", "N", "Al", "N", "Ga", "N", "N", "N", "Ga", "Ga", "B", "B", "B", "B", "Ru", "Ru", "Ru", "Ru", "B", "B", "B", "B", "B", "B", "B", "B", "Ru", "Ru", "Ru", "Ru", "B", "B", "B", "B", "B", "B", "B", "B", "Ru", "Ru", "Ru", "Ru", "B", "B", "B", "B", "B", "B", "B", "B", "Ru", "Ru", "Ru", "Ru", "B", "B", "B", "B", "B", "B", "B", "B", "Ru", "Ru"], "cartesian_positions_angstrom": [[-0.791, 2.521, -17.009], [-5.5, 2.515, -17.011], [-8.782, 4.052, -16.365], [-6.946, 4.051, -16.366], [-4.066, 4.067, -16.346], [-2.226, 4.068, -16.345], [-9.284, 0.762, -15.854], [-6.444, 0.76, -15.854], [-4.555, 0.778, -15.763], [-1.735, 0.779, -15.763], [-3.145, 2.303, -15.285], [-7.864, 2.31, -15.214], [-0.77, 4.221, -14.822], [-5.521, 4.219, -14.823], [-8.708, 0.564, -14.062], [-7.02, 0.563, -14.063], [-4.343, 0.806, -13.854], [-1.949, 0.807, -13.854], [-3.145, 3.441, -13.261], [-9.402, 2.656, -13.225], [-6.327, 2.656, -13.224], [-0.538, 0.613, -13.151], [-5.754, 0.612, -13.152], [-3.146, 0.412, -13.046], [-9.427, 3.2, -11.362], [-6.3, 3.2, -11.363], [-0.069, 5.092, -11.371], [-6.223, 5.092, -11.37], [-3.146, 3.263, -11.313], [-3.146, 5.155, -11.199], [-7.864, 0.572, -10.536], [-7.864, 2.536, -10.459], [-4.716, 2.556, -10.453], [-1.575, 2.556, -10.452], [-4.729, 0.605, -10.374], [-1.562, 0.605, -10.373], [-7.864, 5.103, -8.666], [-7.864, 3.207, -8.644], [-1.57, 3.216, -8.624], [-4.721, 3.216, -8.624], [-1.566, 5.108, -8.585], [-4.725, 5.108, -8.585], [-9.418, 0.584, -7.72], [-6.31, 0.584, -7.72], [-3.146, 0.587, -7.695], [-9.433, 2.548, -7.722], [-6.294, 2.548, -7.722], [-3.146, 2.55, -7.718], [-6.297, 0.009, -5.901], [-6.292, 3.211, -5.906], [-3.145, 0.008, -5.888], [-3.145, 3.212, -5.901], [-9.43, 0.009, -5.901], [-9.435, 3.211, -5.906], [-7.864, 2.55, -4.994], [-7.864, 0.584, -4.994], [-4.718, 2.55, -4.994], [-4.718, 0.584, -4.994], [-1.573, 2.55, -4.994], [-1.573, 0.584, -4.994], [-4.718, 0.012, -3.178], [-4.718, 3.217, -3.178], [-1.573, 0.012, -3.178], [-1.573, 3.217, -3.178], [-7.864, 0.012, -3.178], [-7.864, 3.217, -3.178], [-6.291, 2.55, -2.27], [-6.291, 0.584, -2.27], [-3.145, 2.55, -2.27], [-3.145, 0.584, -2.27], [-9.436, 2.55, -2.27], [-9.436, 0.584, -2.27], [-3.145, 0.012, -0.454], [-3.145, 3.217, -0.454], [-9.436, 0.012, -0.454], [-9.436, 3.217, -0.454], [-6.291, 0.012, -0.454], [-6.291, 3.217, -0.454], [-4.718, 2.55, 0.454], [-4.718, 0.584, 0.454], [-1.573, 2.55, 0.454], [-1.573, 0.584, 0.454], [-7.864, 2.55, 0.454], [-7.864, 0.584, 0.454], [-1.573, 0.012, 2.27], [-1.573, 3.217, 2.27], [-7.864, 0.012, 2.27], [-7.864, 3.217, 2.27], [-4.718, 0.012, 2.27], [-4.718, 3.217, 2.27], [-3.145, 2.55, 3.178], [-3.145, 0.584, 3.178], [-9.436, 2.55, 3.178], [-9.436, 0.584, 3.178], [-6.291, 2.55, 3.178], [-6.291, 0.584, 3.178], [-9.436, 0.012, 4.994], [-9.436, 3.217, 4.994], [-6.291, 0.012, 4.994], [-6.291, 3.217, 4.994], [-3.145, 0.012, 4.994], [-3.145, 3.217, 4.994], [-1.579, 2.549, 5.898], [-1.577, 0.586, 5.896], [-7.856, 2.55, 5.897], [-7.859, 0.589, 5.888], [-4.72, 2.553, 5.917], [-4.715, 0.585, 5.911], [-7.844, 5.103, 7.694], [-1.587, 5.098, 7.709], [-4.709, 5.103, 7.733], [-1.592, 3.205, 7.708], [-7.838, 3.212, 7.704], [-4.721, 3.208, 7.735], [-9.428, 2.543, 8.567], [-9.429, 0.588, 8.56], [-3.156, 2.541, 8.66], [-6.285, 0.59, 8.632], [-3.141, 0.573, 8.669], [-6.288, 2.558, 8.685], [-9.407, 5.096, 10.332], [-9.42, 3.218, 10.342], [-6.286, 5.096, 10.421], [-3.159, 3.185, 10.468], [-3.138, 5.068, 10.49], [-6.293, 3.221, 10.494], [-1.512, 2.671, 11.362], [-7.88, 0.581, 11.292], [-1.494, 0.52, 11.336], [-4.733, 0.558, 11.405], [-7.931, 2.719, 11.516], [-4.716, 2.668, 11.624], [-1.135, 4.963, 12.638], [-8.038, 5.131, 12.631], [-4.922, 5.118, 12.743], [-2.085, 3.822, 13.457], [-6.591, 1.562, 13.446], [-1.967, 1.723, 13.565], [-8.963, 3.593, 13.728], [-4.293, 3.502, 13.954], [-5.668, 5.05, 14.41], [-7.591, 5.072, 14.383], [-1.015, 5.1, 14.426], [-2.941, 5.106, 14.449], [-8.08, 1.798, 14.916], [-0.447, 1.803, 14.948], [-5.239, 1.769, 15.007], [-3.437, 1.72, 15.023], [-1.961, 3.308, 15.68], [-6.666, 3.364, 15.644], [-9.016, 0.19, 16.115], [-4.331, 0.199, 16.234], [-7.603, 1.741, 16.764], [-2.874, 1.719, 16.822], [-1.008, 1.736, 16.785], [-5.754, 1.742, 16.802], [-8.101, 3.517, 17.269], [-3.392, 3.514, 17.308], [-0.508, 3.523, 17.283], [-5.243, 3.508, 17.295], [-6.673, 5.066, 17.922], [-1.952, 5.052, 17.931], [-9.022, 1.922, 18.443], [-4.317, 1.939, 18.484], [-7.601, 3.477, 19.079], [-2.873, 3.468, 19.102], [-1.019, 3.467, 19.088], [-5.75, 3.477, 19.092], [-8.101, 5.25, 19.58], [-3.383, 5.249, 19.584], [-0.52, 5.244, 19.577], [-5.243, 5.253, 19.584], [-6.671, 1.692, 20.206], [-1.949, 1.686, 20.206], [-9.021, 3.669, 20.746], [-4.319, 3.68, 20.757], [-7.595, 5.21, 21.383], [-2.879, 5.21, 21.379], [-1.02, 5.207, 21.376], [-5.748, 5.212, 21.386], [-8.098, 1.9, 21.871], [-3.387, 1.892, 21.862], [-0.515, 1.888, 21.862], [-5.24, 1.904, 21.872], [-6.67, 3.419, 22.498], [-1.951, 3.425, 22.482]]}}, {"contact_face": "(101)", "contact_strains_percent": [2.9, 1.6], "area_angstrom2": 48.1, "formula": "Al27B46Ga30N57Ru24", "electron_barrier_eV": 1.47, "hole_barrier_eV": 2.71, "interface_energy_J_per_m2": 1.61, "rough_electron_barrier_at_the_opposite_face_eV": 1.29, "k_mesh": [6, 4, 1], "largest_force_eV_per_angstrom": 0.082, "relaxation_settled": true, "thickest_mixed_layer_angstrom": 0.0, "contact_atoms": 70, "contact_atoms_over_3.6_angstrom_from_the_semiconductors": 44, "structure_from_the_learned_potential": {"lattice_angstrom": [[0.0, 5.098, 0.0], [-9.436, 0.0, 0.0], [2.272, 2.156, 40.009]], "species": ["Ru", "Ru", "B", "B", "B", "B", "B", "B", "B", "B", "Ru", "Ru", "Ru", "Ru", "B", "B", "B", "Ga", "Ga", "Ga", "N", "N", "N", "N", "N", "N", "Al", "Al", "Al", "Ga", "N", "N", "Ga", "Ga", "N", "N", "N", "Al", "N", "Al", "Al", "N", "N", "N", "Ga", "Ga", "Ga", "Al", "N", "Al", "N", "Al", "N", "Ga", "N", "Ga", "N", "Ga", "N", "Al", "N", "Al", "N", "Al", "N", "Ga", "N", "Ga", "N", "Ga", "N", "Al", "N", "Al", "N", "Al", "N", "Ga", "N", "Ga", "N", "Ga", "N", "Al", "N", "Al", "N", "Al", "N", "Ga", "N", "Ga", "N", "Ga", "N", "Al", "N", "Al", "N", "Al", "N", "Ga", "N", "Ga", "N", "Ga", "N", "Al", "Al", "Al", "N", "N", "N", "N", "N", "Ga", "Ga", "Ga", "N", "Al", "Al", "N", "Al", "N", "N", "N", "N", "N", "Ga", "Ga", "Ga", "B", "B", "B", "Ru", "Ru", "Ru", "Ru", "B", "B", "B", "B", "B", "B", "B", "B", "Ru", "Ru", "Ru", "Ru", "B", "B", "B", "B", "B", "B", "B", "B", "Ru", "Ru", "Ru", "Ru", "B", "B", "B", "B", "B", "B", "B", "B", "Ru", "Ru", "Ru", "Ru", "B", "B", "B", "B", "B", "B", "B", "B", "Ru", "Ru"], "cartesian_positions_angstrom": [[-5.018, 3.239, -17.037], [-0.292, 3.245, -17.025], [-6.475, 1.715, -16.403], [-3.577, 1.717, -16.383], [-1.736, 1.699, -16.368], [-8.315, 1.678, -16.369], [-5.983, 4.992, -15.912], [-4.096, 5.0, -15.914], [-8.794, 5.006, -15.866], [-1.254, 5.006, -15.819], [-2.637, 3.512, -15.3], [-7.386, 3.455, -15.281], [-0.317, 1.53, -14.858], [-5.044, 1.467, -14.844], [-3.608, 5.045, -14.215], [-6.621, 5.025, -14.169], [-1.634, 0.073, -13.776], [-9.227, 3.436, -13.391], [-3.09, 2.521, -13.179], [-6.485, 2.635, -13.155], [-0.364, 0.184, -13.125], [-2.936, 0.512, -13.077], [-6.341, 0.66, -13.051], [-9.41, 3.225, -11.396], [-3.137, 3.169, -11.385], [-6.299, 3.22, -11.37], [-6.297, 5.105, -11.295], [-0.042, 5.127, -11.285], [-3.127, 5.053, -11.266], [-1.534, 2.535, -10.47], [-7.878, 0.59, -10.444], [-4.711, 0.56, -10.445], [-4.718, 2.52, -10.454], [-7.89, 2.547, -10.443], [-1.592, 0.582, -10.387], [-4.717, 3.2, -8.656], [-1.569, 3.206, -8.653], [-7.87, 5.103, -8.608], [-7.863, 3.21, -8.638], [-4.717, 5.094, -8.603], [-1.573, 5.099, -8.583], [-6.292, 0.579, -7.726], [-9.434, 0.582, -7.709], [-3.152, 0.576, -7.71], [-3.14, 2.541, -7.723], [-6.291, 2.544, -7.719], [-9.437, 2.546, -7.714], [-6.29, 0.008, -5.894], [-6.29, 3.211, -5.914], [-3.146, 0.006, -5.888], [-3.146, 3.209, -5.916], [-9.434, 0.008, -5.888], [-9.437, 3.212, -5.91], [-7.864, 2.55, -4.994], [-7.864, 0.584, -4.994], [-4.718, 2.55, -4.994], [-4.718, 0.584, -4.994], [-1.573, 2.55, -4.994], [-1.573, 0.584, -4.994], [-4.718, 0.012, -3.178], [-4.718, 3.217, -3.178], [-1.573, 0.012, -3.178], [-1.573, 3.217, -3.178], [-7.864, 0.012, -3.178], [-7.864, 3.217, -3.178], [-6.291, 2.55, -2.27], [-6.291, 0.584, -2.27], [-3.145, 2.55, -2.27], [-3.145, 0.584, -2.27], [-9.436, 2.55, -2.27], [-9.436, 0.584, -2.27], [-3.145, 0.012, -0.454], [-3.145, 3.217, -0.454], [-9.436, 0.012, -0.454], [-9.436, 3.217, -0.454], [-6.291, 0.012, -0.454], [-6.291, 3.217, -0.454], [-4.718, 2.55, 0.454], [-4.718, 0.584, 0.454], [-1.573, 2.55, 0.454], [-1.573, 0.584, 0.454], [-7.864, 2.55, 0.454], [-7.864, 0.584, 0.454], [-1.573, 0.012, 2.27], [-1.573, 3.217, 2.27], [-7.864, 0.012, 2.27], [-7.864, 3.217, 2.27], [-4.718, 0.012, 2.27], [-4.718, 3.217, 2.27], [-3.145, 2.55, 3.178], [-3.145, 0.584, 3.178], [-9.436, 2.55, 3.178], [-9.436, 0.584, 3.178], [-6.291, 2.55, 3.178], [-6.291, 0.584, 3.178], [-9.436, 0.012, 4.994], [-9.436, 3.217, 4.994], [-6.291, 0.012, 4.994], [-6.291, 3.217, 4.994], [-3.145, 0.012, 4.994], [-3.145, 3.217, 4.994], [-1.569, 2.553, 5.891], [-1.573, 0.59, 5.898], [-7.863, 2.554, 5.903], [-7.858, 0.586, 5.918], [-4.722, 2.552, 5.891], [-4.724, 0.589, 5.906], [-1.567, 5.105, 7.682], [-4.733, 5.106, 7.697], [-7.85, 5.106, 7.715], [-4.735, 3.215, 7.723], [-1.56, 3.214, 7.728], [-7.862, 3.212, 7.748], [-3.155, 0.594, 8.578], [-9.433, 0.578, 8.604], [-3.148, 2.552, 8.588], [-9.432, 2.54, 8.649], [-6.294, 2.556, 8.653], [-6.28, 0.587, 8.68], [-3.144, 5.095, 10.325], [-0.008, 5.077, 10.363], [-3.166, 3.24, 10.393], [-6.286, 5.11, 10.47], [-6.287, 3.227, 10.491], [0.0, 3.207, 10.513], [-1.586, 0.626, 11.178], [-7.905, 0.545, 11.305], [-4.663, 0.571, 11.41], [-1.642, 2.691, 11.453], [-4.682, 2.688, 11.462], [-7.838, 2.727, 11.57], [-1.682, 0.624, 12.61], [-8.11, 0.675, 12.7], [-4.056, 0.804, 12.712], [-0.325, 4.161, 13.392], [-5.086, 4.175, 13.439], [-2.78, 2.136, 13.768], [-7.455, 2.242, 13.989], [-8.826, 0.668, 14.364], [-1.3, 0.646, 14.358], [-6.086, 0.689, 14.449], [-4.206, 0.665, 14.47], [-1.81, 3.936, 14.899], [-6.531, 4.016, 14.941], [-3.652, 3.946, 14.909], [-8.372, 3.962, 14.98], [-5.105, 2.444, 15.587], [-0.391, 2.391, 15.585], [-2.73, 0.426, 16.109], [-7.476, 0.418, 16.198], [-1.316, 3.981, 16.724], [-6.028, 4.01, 16.757], [-4.164, 4.0, 16.74], [-8.905, 3.987, 16.755], [-1.823, 2.206, 17.226], [-6.54, 2.226, 17.24], [-3.667, 2.218, 17.233], [-8.394, 2.211, 17.244], [-5.101, 0.692, 17.846], [-0.393, 0.671, 17.86], [-2.739, 3.795, 18.411], [-7.469, 3.783, 18.431], [-1.314, 2.251, 19.031], [-6.029, 2.254, 19.036], [-4.174, 2.254, 19.032], [-8.902, 2.248, 19.039], [-1.82, 0.473, 19.521], [-6.54, 0.477, 19.518], [-3.672, 0.475, 19.519], [-8.391, 0.473, 19.526], [-5.108, 4.034, 20.131], [-0.387, 4.036, 20.138], [-2.745, 2.043, 20.703], [-7.466, 2.048, 20.7], [-1.307, 0.513, 21.32], [-6.033, 0.506, 21.315], [-4.182, 0.505, 21.312], [-8.896, 0.512, 21.329], [-1.815, 3.825, 21.81], [-6.537, 3.826, 21.814], [-3.68, 3.823, 21.807], [-8.394, 3.828, 21.82], [-5.116, 2.285, 22.404], [-0.383, 2.307, 22.404]]}, "structure_relaxed_in_r2scan": {"lattice_angstrom": [[0.0, 5.098, 0.0], [-9.436, 0.0, 0.0], [2.199, 2.127, 40.029]], "species": ["Ru", "Ru", "B", "B", "B", "B", "B", "B", "B", "B", "Ru", "Ru", "Ru", "Ru", "B", "B", "B", "Ga", "Ga", "Ga", "N", "N", "N", "N", "N", "N", "Al", "Al", "Al", "Ga", "N", "N", "Ga", "Ga", "N", "N", "N", "Al", "N", "Al", "Al", "N", "N", "N", "Ga", "Ga", "Ga", "Al", "N", "Al", "N", "Al", "N", "Ga", "N", "Ga", "N", "Ga", "N", "Al", "N", "Al", "N", "Al", "N", "Ga", "N", "Ga", "N", "Ga", "N", "Al", "N", "Al", "N", "Al", "N", "Ga", "N", "Ga", "N", "Ga", "N", "Al", "N", "Al", "N", "Al", "N", "Ga", "N", "Ga", "N", "Ga", "N", "Al", "N", "Al", "N", "Al", "N", "Ga", "N", "Ga", "N", "Ga", "N", "Al", "Al", "Al", "N", "N", "N", "N", "N", "Ga", "Ga", "Ga", "N", "Al", "Al", "N", "Al", "N", "N", "N", "N", "N", "Ga", "Ga", "Ga", "B", "B", "B", "Ru", "Ru", "Ru", "Ru", "B", "B", "B", "B", "B", "B", "B", "B", "Ru", "Ru", "Ru", "Ru", "B", "B", "B", "B", "B", "B", "B", "B", "Ru", "Ru", "Ru", "Ru", "B", "B", "B", "B", "B", "B", "B", "B", "Ru", "Ru", "Ru", "Ru", "B", "B", "B", "B", "B", "B", "B", "B", "Ru", "Ru"], "cartesian_positions_angstrom": [[-5.02, 3.282, -17.068], [-0.291, 3.262, -17.026], [-6.462, 1.721, -16.399], [-3.577, 1.741, -16.384], [-1.752, 1.726, -16.37], [-8.294, 1.689, -16.361], [-5.989, 5.002, -15.906], [-4.096, 5.011, -15.935], [-8.768, 5.032, -15.839], [-1.251, 5.042, -15.806], [-2.627, 3.536, -15.317], [-7.376, 3.462, -15.303], [-0.31, 1.549, -14.879], [-5.027, 1.485, -14.844], [-3.586, 5.077, -14.252], [-6.62, 5.039, -14.18], [-1.633, 0.039, -13.804], [-9.225, 3.43, -13.396], [-3.101, 2.525, -13.209], [-6.478, 2.646, -13.175], [-0.368, 0.187, -13.132], [-2.935, 0.513, -13.084], [-6.352, 0.658, -13.042], [-9.409, 3.244, -11.36], [-3.136, 3.18, -11.383], [-6.298, 3.225, -11.358], [-6.301, 5.111, -11.297], [-0.048, 5.14, -11.295], [-3.122, 5.061, -11.286], [-1.539, 2.549, -10.477], [-7.882, 0.604, -10.428], [-4.709, 0.572, -10.438], [-4.715, 2.53, -10.472], [-7.884, 2.559, -10.447], [-1.596, 0.598, -10.379], [-4.716, 3.205, -8.65], [-1.571, 3.212, -8.639], [-7.872, 5.11, -8.615], [-7.861, 3.216, -8.623], [-4.717, 5.101, -8.615], [-1.576, 5.106, -8.591], [-6.291, 0.584, -7.72], [-9.437, 0.588, -7.703], [-3.154, 0.582, -7.703], [-3.143, 2.544, -7.728], [-6.288, 2.548, -7.724], [-9.438, 2.551, -7.719], [-6.291, 0.009, -5.901], [-6.289, 3.211, -5.907], [-3.147, 0.008, -5.894], [-3.146, 3.21, -5.908], [-9.436, 0.01, -5.894], [-9.437, 3.213, -5.902], [-7.864, 2.55, -4.994], [-7.864, 0.584, -4.994], [-4.718, 2.55, -4.994], [-4.718, 0.584, -4.994], [-1.573, 2.55, -4.994], [-1.573, 0.584, -4.994], [-4.718, 0.012, -3.178], [-4.718, 3.217, -3.178], [-1.573, 0.012, -3.178], [-1.573, 3.217, -3.178], [-7.864, 0.012, -3.178], [-7.864, 3.217, -3.178], [-6.291, 2.55, -2.27], [-6.291, 0.584, -2.27], [-3.145, 2.55, -2.27], [-3.145, 0.584, -2.27], [-9.436, 2.55, -2.27], [-9.436, 0.584, -2.27], [-3.145, 0.012, -0.454], [-3.145, 3.217, -0.454], [-9.436, 0.012, -0.454], [-9.436, 3.217, -0.454], [-6.291, 0.012, -0.454], [-6.291, 3.217, -0.454], [-4.718, 2.55, 0.454], [-4.718, 0.584, 0.454], [-1.573, 2.55, 0.454], [-1.573, 0.584, 0.454], [-7.864, 2.55, 0.454], [-7.864, 0.584, 0.454], [-1.573, 0.012, 2.27], [-1.573, 3.217, 2.27], [-7.864, 0.012, 2.27], [-7.864, 3.217, 2.27], [-4.718, 0.012, 2.27], [-4.718, 3.217, 2.27], [-3.145, 2.55, 3.178], [-3.145, 0.584, 3.178], [-9.436, 2.55, 3.178], [-9.436, 0.584, 3.178], [-6.291, 2.55, 3.178], [-6.291, 0.584, 3.178], [-9.436, 0.012, 4.994], [-9.436, 3.217, 4.994], [-6.291, 0.012, 4.994], [-6.291, 3.217, 4.994], [-3.145, 0.012, 4.994], [-3.145, 3.217, 4.994], [-1.565, 2.553, 5.902], [-1.568, 0.592, 5.885], [-7.862, 2.556, 5.92], [-7.858, 0.589, 5.91], [-4.723, 2.553, 5.9], [-4.723, 0.592, 5.89], [-1.548, 5.112, 7.688], [-4.728, 5.115, 7.696], [-7.844, 5.112, 7.729], [-4.728, 3.224, 7.71], [-1.538, 3.219, 7.717], [-7.853, 3.216, 7.746], [-3.14, 0.61, 8.541], [-9.421, 0.587, 8.616], [-3.135, 2.567, 8.587], [-9.42, 2.548, 8.682], [-6.28, 2.566, 8.676], [-6.272, 0.598, 8.663], [-3.126, 5.122, 10.303], [0.013, 5.084, 10.407], [-3.129, 3.265, 10.361], [-6.265, 5.126, 10.481], [-6.266, 3.243, 10.487], [0.022, 3.214, 10.519], [-1.58, 0.642, 11.171], [-7.875, 0.569, 11.324], [-4.633, 0.642, 11.32], [-1.64, 2.692, 11.479], [-4.626, 2.706, 11.482], [-7.797, 2.737, 11.617], [-1.717, 0.588, 12.608], [-8.065, 0.681, 12.735], [-4.101, 0.721, 12.674], [-0.407, 4.111, 13.398], [-5.185, 4.091, 13.473], [-2.833, 2.116, 13.743], [-7.558, 2.235, 14.044], [-8.9, 0.64, 14.364], [-1.366, 0.622, 14.36], [-6.187, 0.651, 14.394], [-4.278, 0.634, 14.427], [-1.893, 3.912, 14.874], [-6.641, 3.998, 14.96], [-3.712, 3.914, 14.885], [-8.464, 3.969, 14.987], [-5.194, 2.394, 15.606], [-0.477, 2.351, 15.607], [-2.815, 0.43, 16.072], [-7.554, 0.408, 16.205], [-1.402, 3.971, 16.721], [-6.11, 3.997, 16.761], [-4.236, 3.98, 16.728], [-8.985, 3.971, 16.763], [-1.898, 2.194, 17.23], [-6.617, 2.208, 17.248], [-3.745, 2.202, 17.231], [-8.474, 2.203, 17.248], [-5.174, 0.661, 17.871], [-0.468, 0.64, 17.89], [-2.816, 3.794, 18.402], [-7.542, 3.767, 18.441], [-1.392, 2.238, 19.035], [-6.106, 2.237, 19.045], [-4.245, 2.243, 19.032], [-8.974, 2.234, 19.048], [-1.887, 0.462, 19.535], [-6.61, 0.462, 19.533], [-3.75, 0.465, 19.528], [-8.465, 0.459, 19.539], [-5.178, 4.018, 20.148], [-0.456, 4.018, 20.16], [-2.818, 2.043, 20.694], [-7.54, 2.039, 20.714], [-1.38, 0.498, 21.33], [-6.112, 0.49, 21.333], [-4.247, 0.491, 21.323], [-8.962, 0.498, 21.346], [-1.889, 3.816, 21.821], [-6.602, 3.809, 21.838], [-3.75, 3.812, 21.82], [-8.47, 3.816, 21.839], [-5.18, 2.268, 22.418], [-0.465, 2.294, 22.431]]}}], "notes_on_the_results": {"notes": ["the search could add or remove atoms at the chemical potentials given, as if from a reservoir, and the interface energy includes what that gained; had the two crystals been their only source, with pure elements left over or the alloy's proportions shifted, the same cells would give 1.70 J/m², or less if those elements reacted in turn"]}, "run_times": ["structure search with the learned potential PET-MAD, 4 runs (179 to 186 atoms): 707 to 1,031 s each on 16 vCPUs (AMD EPYC).", "r²SCAN relaxation in our DFT code, 2 runs (184 to 186 atoms): 441 to 695 s each on 16 vCPUs (Intel Xeon).", "r²SCAN single point in our DFT code (186 atoms): 2,012 s on 16 vCPUs (Intel Xeon).", "r²SCAN single point in our DFT code (184 atoms): 247 s on 16 vCPUs (Intel Xeon)."]}